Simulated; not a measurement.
{"material": "amorphous SiO₂/largely crystalline HfO₂ with an oxide layer of Ba, at 3.6×10¹⁴ cations/cm²", "family": "thinner and thicker dipole layers between amorphous silica and largely crystalline hafnia", "design": {"dopant": "Ba", "codopant": null, "share": 50, "cations": 4}, "added_cations_1e14_per_cm2": {"Ba": 3.63}, "method": "Learned potentials made this structure. NEP89 quenched the two films, and PET-MAD relaxed them, and then, with every mass set to 25 u, melted the middle of the stack at 5000 K, held it at 3200 K for 4.5 ps, cooled it to 1400 K in 9 ps and then to 100 K, and relaxed it. r²SCAN at 500 eV (PAW, Γ point, dipole correction) then relaxed it for up to 12 steps, towards 0.12 eV/Å. Atoms tagged 0 stayed where the potentials put them, and those tagged 2 moved as one body. The undoped stacks' and crystalline oxides' values were calculated beforehand in the DFT code, with the same PAW files. A threshold shift is the vacuum step of a blank, which is the same stack with a layer of HfO₂, less this stack's. The blank's layer has as many cations as this one. What HSE06 adds to the blank is taken from a blank with eight. No cell was tested for whether bonds still join the silica to the hafnia.", "check_against_measurements": "At this dose the method failed its check. With La, Al and Y, mean shifts from the blank were 0.165 V off, where predicting no shift gives 0.166, though the three came out in the measured order. From the stack with no layer, which wasn't the check's zero, they were 0.05 V off. The measured values were interpolated or scaled from other doses, and the other elements and quantities are unchecked at this one. No measured shift was compared for Ba.", "limits": "There is no silicon channel, gate metal or fixed charge, and the layer was put at the interface by hand. The potentials have no explicit long-range electrostatics. PET-MAD's energies favour large dipoles more than r²SCAN's do, so it probably exaggerates differences between layers. The slab's free faces can set its gap. The melt's height is fixed by an assumed volume for each oxide, which the added thickness mostly repeats.", "note": "This is one small glass. Its step scatters from glass to glass by 0.6 to 1.2 V, depending on the layer, so only the mean of many is a prediction. A state's shares are as the DFT code divides it among the atoms, and another division would give other shares.", "zero_of_the_shifts": "The blank only adds HfO₂ to HfO₂, which should shift nothing, yet its vacuum step lies 0.21 ± 0.05 V from that of the stack with no layer, for an unknown cause. So the zero of these shifts is unsure by about that much, and those from the blank were mostly more negative than the measured ones.", "threshold_shift_of_all_cells_V": {"mean": -0.871, "standard_error": 0.087, "cells": 127, "mean_from_the_stack_with_no_layer": -0.658}, "r2SCAN": {"vacuum_step_hafnia_less_silica_eV": 0.462, "slab_gap_eV": 3.735, "highest_filled_state_shares": {"O": 0.95, "Si": 0.0, "Hf": 0.04, "Ba": 0.0}, "lowest_empty_state_shares": {"O": 0.69, "Si": 0.3, "Hf": 0.0, "Ba": 0.01}, "threshold_shift_V": -2.542, "largest_force_left_eV_per_angstrom": 0.088, "dopants": {"Ba": {"effective_coordination_number": 5.59, "oxygen_bond_angstrom": 2.671, "share_of_its_oxygens_on_Si": 0.65, "share_of_its_oxygens_on_Hf": 0.6}}, "Si_O_Si_bridges": 43, "oxygens_on_one_Si": 9, "O_O_bonds": 0}, "structure_from_the_learned_potentials": {"cell_angstrom": [10.5, 10.5, 28.0], "elements": "O O O O O Si O Si O O O O Si O Si O Si O Si O O O O Si O Si Si Si O Si O O O Si O Si Si O Si Si O O Si O O Si O Si O O O O O O O Si Si O O O O Si O O O O O O Si O O Si O Hf O O O O Hf Hf O O Hf O O Hf O O Hf O Hf O O O O O Hf O Hf O O O O O O O Hf O O O Hf Hf Hf O O Hf O Hf Hf O O O Hf Hf Hf O O O O O O Hf Hf Hf O O Hf O O O O O O Hf O Ba Ba O Ba O Ba O", "tags": "00010111010101100110000000010110111000000010110111001100010111111011110112222121121122112121222212112222122121122112121222111122211211121111121211111111", "positions_angstrom": [[1.98, 3.914, 7.858], [7.871, 2.614, 7.976], [5.545, 5.747, 6.48], [4.657, 7.692, 9.861], [4.013, 0.08, 5.9], [1.381, 1.521, 11.977], [3.641, 5.18, 10.271], [0.617, 4.564, 11.665], [9.98, 6.447, 5.098], [9.31, 1.122, 15.292], [4.756, 4.007, 8.248], [5.561, 0.813, 11.732], [0.583, 4.335, 8.588], [6.611, 9.404, 10.178], [3.861, 8.451, 11.05], [0.914, 9.46, 8.837], [7.845, 2.907, 6.361], [0.724, 2.979, 11.871], [2.052, 10.468, 9.434], [8.814, 4.104, 5.84], [8.344, 1.584, 5.525], [6.611, 7.559, 8.157], [1.002, 4.284, 5.444], [5.262, 9.753, 6.516], [1.362, 9.98, 6.324], [8.335, 0.04, 6.048], [10.143, 5.045, 5.939], [0.253, 0.467, 14.725], [5.351, 8.254, 5.892], [7.084, 5.597, 15.165], [0.515, 0.791, 13.095], [2.798, 0.661, 8.151], [1.508, 1.274, 15.429], [6.257, 9.833, 11.734], [5.056, 3.06, 12.899], [9.176, 7.733, 5.737], [5.084, 4.227, 6.678], [10.095, 8.07, 7.033], [2.203, 3.553, 6.27], [0.196, 9.522, 7.389], [6.27, 3.27, 6.11], [4.989, 9.603, 8.103], [4.454, 1.931, 11.846], [9.394, 0.018, 7.303], [8.576, 1.418, 10.377], [4.744, 4.059, 9.863], [2.123, 1.965, 5.965], [3.321, 5.794, 11.722], [7.428, 9.621, 12.72], [6.049, 4.407, 10.887], [6.756, 10.362, 6.387], [8.835, 9.25, 5.119], [2.851, 7.354, 11.702], [4.917, 8.92, 12.155], [10.26, 2.956, 8.76], [2.582, 0.539, 6.552], [6.294, 7.138, 6.61], [3.062, 9.672, 10.398], [7.734, 7.048, 5.929], [4.6, 5.596, 12.714], [9.981, 5.179, 12.549], [5.798, 4.483, 12.528], [6.92, 4.743, 13.687], [2.063, 5.039, 12.374], [1.326, 0.976, 10.452], [10.331, 5.324, 7.541], [4.24, 2.611, 10.384], [0.708, 4.966, 10.07], [8.911, 2.181, 9.118], [7.489, 4.776, 16.56], [3.7, 4.014, 5.862], [5.776, 8.581, 9.088], [7.049, 2.254, 17.272], [1.823, 7.329, 21.374], [5.32, 0.646, 22.902], [0.072, 0.96, 21.075], [5.319, 3.453, 22.84], [10.441, 5.075, 17.158], [8.823, 2.079, 21.369], [5.339, 1.013, 17.691], [8.779, 10.089, 18.953], [1.82, 0.646, 22.897], [3.576, 3.748, 18.729], [0.074, 9.389, 14.749], [5.324, 8.706, 22.848], [5.324, 7.33, 21.378], [7.056, 7.481, 17.334], [1.84, 10.121, 19.027], [3.573, 9.995, 22.473], [1.798, 7.598, 19.196], [0.074, 9.997, 22.471], [0.015, 7.599, 17.221], [3.572, 0.961, 21.082], [8.823, 5.894, 22.899], [5.318, 5.893, 22.902], [7.076, 8.738, 20.897], [1.838, 1.059, 17.497], [0.072, 6.213, 21.08], [8.874, 1.064, 17.507], [5.266, 7.597, 19.203], [1.821, 5.893, 22.895], [3.572, 6.213, 21.079], [1.819, 3.454, 22.834], [7.072, 6.214, 21.086], [3.491, 7.635, 17.222], [3.566, 3.483, 20.884], [0.07, 4.742, 22.464], [6.992, 10.291, 17.136], [0.072, 8.734, 20.894], [8.702, 4.89, 18.931], [0.042, 3.77, 18.773], [3.568, 4.743, 22.466], [5.321, 2.079, 21.373], [8.803, 2.325, 19.217], [1.802, 4.858, 18.867], [7.074, 9.996, 22.478], [5.317, 2.352, 19.246], [1.821, 2.078, 21.366], [7.07, 8.939, 18.784], [1.826, 8.704, 22.843], [8.821, 3.455, 22.838], [0.067, 3.484, 20.881], [1.752, 6.271, 17.313], [5.136, 6.458, 17.431], [0.102, 8.959, 18.768], [0.009, 2.438, 17.316], [7.07, 3.487, 20.887], [7.072, 0.964, 21.088], [8.824, 8.706, 22.851], [1.698, 5.795, 15.375], [5.347, 10.11, 19.108], [7.07, 4.744, 22.471], [7.098, 3.655, 18.712], [3.517, 8.979, 18.777], [8.835, 7.573, 19.216], [8.827, 0.647, 22.899], [8.857, 6.359, 17.49], [1.878, 2.352, 19.168], [5.468, 4.869, 18.716], [5.629, 6.22, 15.432], [0.103, 10.408, 17.322], [3.581, 8.737, 20.892], [3.626, 10.429, 17.251], [8.824, 7.332, 21.379], [8.461, 6.477, 15.103], [7.931, 9.123, 14.965], [0.593, 7.271, 13.734], [3.572, 5.104, 17.157], [3.261, 3.861, 14.942], [2.975, 1.58, 12.437], [9.771, 3.738, 14.922], [3.681, 2.428, 17.19]]}, "structure_after_r2SCAN": {"cell_angstrom": [10.5, 10.5, 28.0], "elements": "O O O O O Si O Si O O O O Si O Si O Si O Si O O O O Si O Si Si Si O Si O O O Si O Si Si O Si Si O O Si O O Si O Si O O O O O O O Si Si O O O O Si O O O O O O Si O O Si O Hf O O O O Hf Hf O O Hf O O Hf O O Hf O Hf O O O O O Hf O Hf O O O O O O O Hf O O O Hf Hf Hf O O Hf O Hf Hf O O O Hf Hf Hf O O O O O O Hf Hf Hf O O Hf O O O O O O Hf O Ba Ba O Ba O Ba O", "tags": "00010111010101100110000000010110111000000010110111001100010111111011110112222121121122112121222212112222122121122112121222111122211211121111121211111111", "positions_angstrom": [[1.98, 3.914, 7.858], [7.871, 2.614, 7.976], [5.545, 5.747, 6.48], [4.635, 7.765, 9.868], [4.013, 0.08, 5.9], [1.166, 1.518, 11.913], [3.634, 5.317, 10.158], [0.608, 4.615, 11.647], [9.98, 6.447, 5.098], [8.937, 1.032, 15.083], [4.756, 4.007, 8.248], [5.314, 0.878, 11.394], [0.583, 4.335, 8.588], [6.634, 9.424, 10.166], [3.846, 8.521, 11.063], [0.914, 9.46, 8.837], [7.845, 2.907, 6.361], [0.596, 3.027, 11.93], [2.011, 10.507, 9.434], [8.814, 4.104, 5.84], [8.344, 1.584, 5.525], [6.611, 7.559, 8.157], [1.002, 4.284, 5.444], [5.262, 9.753, 6.516], [1.362, 9.98, 6.324], [8.335, 0.04, 6.048], [10.143, 5.045, 5.939], [-0.148, 0.378, 14.511], [5.351, 8.254, 5.892], [6.777, 5.34, 15.097], [0.214, 0.708, 12.886], [2.798, 0.661, 8.151], [1.134, 1.128, 15.223], [6.185, 10.014, 11.652], [4.818, 3.0, 12.828], [9.176, 7.733, 5.737], [5.084, 4.227, 6.678], [10.095, 8.07, 7.033], [2.203, 3.553, 6.27], [0.196, 9.522, 7.389], [6.27, 3.27, 6.11], [4.989, 9.603, 8.103], [4.183, 1.932, 11.74], [9.394, 0.018, 7.303], [8.499, 1.629, 10.493], [4.607, 4.06, 9.835], [2.123, 1.965, 5.965], [3.326, 5.833, 11.65], [7.321, 10.047, 12.688], [5.944, 4.234, 10.824], [6.756, 10.362, 6.387], [8.835, 9.25, 5.119], [2.868, 7.394, 11.711], [4.918, 9.014, 12.141], [10.26, 2.956, 8.76], [2.582, 0.539, 6.552], [6.294, 7.138, 6.61], [2.982, 9.72, 10.442], [7.734, 7.048, 5.929], [4.622, 5.593, 12.588], [9.999, 5.352, 12.462], [5.68, 4.348, 12.456], [6.808, 4.516, 13.601], [2.098, 5.019, 12.285], [1.214, 1.054, 10.354], [10.331, 5.324, 7.541], [3.855, 2.722, 10.354], [0.722, 4.975, 10.048], [8.872, 2.286, 9.186], [7.184, 4.518, 16.462], [3.7, 4.014, 5.862], [5.787, 8.596, 9.093], [6.624, 2.054, 17.069], [1.411, 7.158, 21.166], [4.909, 0.476, 22.694], [-0.339, 0.789, 20.868], [4.908, 3.283, 22.632], [10.059, 4.924, 17.015], [8.412, 1.908, 21.161], [4.93, 0.825, 17.485], [8.361, 9.936, 18.703], [1.409, 0.476, 22.689], [3.179, 3.554, 18.555], [-0.342, 9.298, 14.499], [4.912, 8.536, 22.64], [4.912, 7.16, 21.171], [6.634, 7.273, 17.152], [1.429, 9.952, 18.811], [3.162, 9.824, 22.266], [1.401, 7.426, 18.98], [-0.338, 9.826, 22.264], [-0.376, 7.446, 17.021], [3.16, 0.79, 20.874], [8.411, 5.723, 22.691], [4.906, 5.722, 22.694], [6.665, 8.568, 20.689], [1.434, 0.891, 17.298], [-0.34, 6.042, 20.872], [8.475, 0.923, 17.267], [4.842, 7.426, 19.001], [1.409, 5.722, 22.687], [3.16, 6.043, 20.871], [1.407, 3.283, 22.627], [6.66, 6.044, 20.879], [3.097, 7.463, 16.998], [3.154, 3.312, 20.677], [-0.342, 4.572, 22.256], [6.563, 10.078, 16.897], [-0.34, 8.563, 20.686], [8.31, 4.728, 18.787], [-0.365, 3.596, 18.595], [3.157, 4.572, 22.258], [4.909, 1.908, 21.165], [8.405, 2.154, 18.99], [1.4, 4.677, 18.722], [6.662, 9.826, 22.27], [4.905, 2.172, 19.035], [1.409, 1.908, 21.158], [6.659, 8.772, 18.57], [1.414, 8.534, 22.635], [8.409, 3.284, 22.63], [-0.344, 3.314, 20.673], [1.355, 6.078, 17.187], [4.73, 6.273, 17.277], [-0.315, 8.809, 18.556], [-0.376, 2.283, 17.112], [6.659, 3.317, 20.679], [6.661, 0.793, 20.88], [8.412, 8.535, 22.643], [1.324, 5.559, 15.224], [4.936, 9.937, 18.901], [6.659, 4.573, 22.263], [6.716, 3.477, 18.512], [3.107, 8.806, 18.563], [8.43, 7.433, 19.013], [8.415, 0.477, 22.691], [8.477, 6.192, 17.339], [1.475, 2.173, 18.963], [5.085, 4.687, 18.521], [5.257, 5.822, 15.294], [-0.301, 10.243, 17.092], [3.169, 8.566, 20.684], [3.212, 10.243, 17.032], [8.412, 7.162, 21.172], [8.09, 6.296, 15.061], [7.6, 8.922, 14.786], [0.733, 7.342, 13.652], [3.159, 4.938, 17.026], [2.997, 3.701, 14.83], [2.758, 1.505, 12.403], [9.585, 3.716, 14.732], [3.274, 2.25, 16.99]]}, "run_times": ["melt and quench of 2 cells with the learned potential PET-MAD, 64 runs (152 atoms): 2,449 to 5,325 s each on 4 vCPUs (AMD EPYC, Intel Xeon).", "r²SCAN relaxation, 127 runs (152 atoms): 85 to 1,193 s each on 16 vCPUs (AMD EPYC, Intel Xeon).", "HSE06 single point, 4 runs (152 atoms): 328 to 542 s each on 16 vCPUs (AMD EPYC)."]}